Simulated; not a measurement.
{"formula": "GeSe", "space_group": "Cmcm", "property": "refractive index and optical absorption", "method": {"name": "r²SCAN+rVV10 by independent particles, moved to HSE06's gap, without excitons, local fields, phonons or spin–orbit coupling", "program": "dft", "known_error": "In our tests on 54 crystals with direct gaps over 1.2 eV, it missed the refractive index measured below the gap by 3% on average, while Abbe numbers were about a quarter too high, and absorption near the edge was often only half the measured."}, "notes": ["Local fields would lower the index and the absorption most for light polarised perpendicular to its layers. In our tests on four layered semiconductors, that index less the one within the layers was 0.2 to 0.6 too high, so a large birefringence may be half the real one, and a small one many times too small or of the wrong sign.", "Coordinates of k are in the reciprocal axes of the conventional cell."], "caution": "Some of these results are doubtful; see the notes after them.", "structure": {"cell": {"a": 4.004, "b": 11.3, "c": 4.017}, "sites": [["Ge", "4c", 0, 0.1398, 0.25], ["Se", "4c", 0, 0.3602, 0.25]], "relaxed_in": "r²SCAN+rVV10", "starting_structure": "a calculated one from the Open Quantum Materials Database"}, "values": {"refractive_index_at_long_wavelengths": 4.89, "electronic_permittivity": 24.9, "refractive_index_at_589_nm": 6.98, "refractive_index_at_589_nm_by_polarisation": {"along a": 8.7, "along b": 4.0, "along c": 8.25}, "birefringence_at_long_wavelengths": 2.176, "birefringence_at_589_nm": 4.697, "abbe_number": null, "onset_of_direct_absorption_at_1_per_μm_eV": 1.19, "onset_above_band_gap_eV": 0.4, "onset_of_direct_absorption_at_10_per_μm_eV": 1.49, "direct_absorption_at_589_nm_per_μm": 100, "efficiency_of_an_ideal_solar_cell_0.5_μm_thick_by_direct_absorption_percent": 18.8}, "measured": ["Measured on GeSe (Pnma): refractive index 4.25 (at 589 nm)."], "ground_state": {"method": "r²SCAN+rVV10", "program": "dft", "energy_above_hull_meV_per_atom": 79, "magnetic_order": "none"}, "notes_on_the_results": {"notes": ["Every transition is moved up by 0.25 eV, which makes the least direct gap 1.13 eV, as in HSE06. The band gap in HSE06 is 0.79 eV, and without phonons nothing is absorbed between the two.", "The transition across r²SCAN+rVV10's least direct gap, at a point near k = (0, 0.93, 0.37), is allowed: its Kane energy 2|p|²/m is 3.4 eV, as a mean over polarisations (0.00 along a, 0.16 along b and 10 along c).", "Some polarisation reaches 1 per μm at 1.13 eV, and at 1.41 eV all of them do, a spread of 0.28 eV. By axis, it is first reached at 1.23 eV along a, 1.41 eV along b and 1.13 eV along c.", "Up to 8 eV, the mean ε₂, smoothed, has a peak of 64 at 2.1 eV.", "Light of 589 nm lies above the direct gap, so the index there is the real part of a complex one, which we haven't tested and which can change fast with the wavelength. The mean index doesn't rise from 656 nm to 486, where it is 7.25 and 3.78, so it has no Abbe number.", "The mean indices, the absorption, its onsets and the efficiency are from n and k averaged over the three principal polarisations, whose permittivities are the eigenvalues of the complex tensor. The electronic permittivity is the mean of those eigenvalues in the static limit, and so needn't be the mean index squared. At 589 nm the three polarisations have indices of 4.00, 8.25 and 8.70, and coefficients 4πk/λ of 18, 141 and 142 per μm. Where the polarisations differ much, a real film or powder can be far from their mean, depending on its grains' size and orientation.", "Sunlight (AM1.5G) offers 55.0 mA/cm² above the band gap of 0.79 eV, of which a film 500 nm thick on a mirror, with no reflection at its front, absorbs 40.7. With only the radiative loss of a perfect absorber with that gap, a film's efficiency would be 18.8%. That counts only direct absorption. With so indirect a gap a real film also absorbs with a phonon's help, as silicon does, and could be far more efficient.", "The onsets share the error of HSE06's gap. In our tests on 27 semiconductors to which it gave under 1 eV, HSE06 missed the measured gap by 0.2 eV on average.", "The remaining notes are on the crystal's structure and ground state.", "The crystal lies 79 meV per atom above another structure of this formula, one from Alexandria in space group R-3m.", "Another structure of this formula, a measured one (COD 1528768) in space group Pnma, lies 50 meV per atom below the crystal.", "At its size, the gap in r²SCAN+rVV10 is typically 20 to 40% too narrow, by our tests, and can be under half the real one."]}, "run_times": {"this_property": ["HSE06 single point with band energies (4 atoms, 300 k-points, bands at 11 k-points): 2.7 min on 16 vCPUs (AMD EPYC).", "r²SCAN+rVV10 single point with independent-particle optics, 2 runs (4 atoms, 420 k-points): 12 s (1 k-point for the optics, 7 empty bands) and 8.0 min (18 empty bands) on 4 vCPUs (AMD EPYC).", "Together these used 76 vCPU-minutes."]}}